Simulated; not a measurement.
{"formula": "Ba3Au3Zn8", "space_group": "C2/m", "property": "Bader charges", "method": {"name": "r²SCAN, with Bader's analysis of the density", "program": "our DFT code", "known_error": "In our tests on over 100 crystals, our DFT code's and VASP's mean charges of an element differed by 0.01 e in the median, and by about 0.3 e at most, in perchlorates, where our DFT code's match a calculation with all the electrons."}, "notes": ["Sites are numbered by element in the order of the structure's list, and are given only where an element's atoms differ by 0.05 e or more.", "A Bader charge is not an oxidation state: in a salt it's usually smaller, and in an alloy it also counts how the atoms share the space.", "Our own script averages the atoms' charges, and gives any maximum of the density on a bond between two like atoms of a non-metal or metalloid to those atoms.", "Electrons between the atoms, as in an electride, count as an atom's unless the density has a maximum there.", "The values leave out spin–orbit coupling."], "structure": {"cell": {"a": 17.855, "b": 4.476, "c": 9.363, "beta": 121.14}, "sites": [["Ba", "2a", 0, 0, 0], ["Ba", "4i", 0.2814, 0, 0.291], ["Au", "2c", 0, 0, 0.5], ["Au", "4i", 0.3665, 0, 0.7262], ["Zn", "4i", 0.1109, 0, 0.4011], ["Zn", "4i", 0.1147, 0, 0.8206], ["Zn", "4i", 0.3579, 0, 0.0133], ["Zn", "4i", 0.4953, 0, 0.3287]], "relaxed_in": "r²SCAN", "starting_structure": "a calculated one from the Alexandria database"}, "values": {"mean_charges_e": {"Ba": 1.24, "Au": -1.1, "Zn": -0.05}, "charges_of_unlike_sites_e": {"Zn1": 0.07, "Zn2": -0.23, "Zn3": -0.24, "Zn4": 0.19}, "mean_basin_volumes_Å3": {"Ba": 26.4, "Au": 28.4, "Zn": 19.5}}, "ground_state": {"method": "r²SCAN", "program": "our DFT code", "energy_above_hull_meV_per_atom": 83, "magnetic_order": "none"}, "run_times": {"this_property": ["Our DFT code, r²SCAN single point with Bader charges (14 atoms, 288 k-points): 39 s on 16 vCPUs (Intel Xeon)."]}}